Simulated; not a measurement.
{"formula": "MnNiCuZn", "space_group": "F-43m", "property": "magnetocrystalline anisotropy and orbital moments", "method": {"name": "r²SCAN with spin–orbit coupling, by second variation with a local stand-in for r²SCAN's exchange–correlation kernel in the spins' response", "program": "dft", "known_error": "We haven't tested its orbital moments against measurements."}, "notes": ["Orbital moments are means over a site's atoms, within atomic spheres, in second variation, and positive where parallel to the atom's spin.", "The finest k-mesh has 729 points, with 41 empty bands and a smearing of 0.1 eV.", "The remaining notes are on the crystal's structure and ground state.", "r²SCAN can give a metal moments that are too large, or that the real one lacks, and can choose the wrong order."], "structure": {"cell": {"a": 5.816}, "sites": [["Mn", "4a", 0, 0, 0], ["Ni", "4c", 0.25, 0.25, 0.25], ["Cu", "4d", 0.75, 0.75, 0.75], ["Zn", "4b", 0.5, 0.5, 0.5]], "relaxed_in": "r²SCAN", "starting_structure": "a calculated one from the Alexandria database"}, "values": {"anisotropy_constant_MJ_per_m3": null, "spin_magnetisation_T": 1.01, "orbital_moments_μB": {"spins along a": {"Mn": 0.009, "Ni": 0.028, "Cu": 0.006}}}, "ground_state": {"method": "r²SCAN", "program": "dft", "energy_above_hull_meV_per_atom": 51, "magnetic_order": "ferromagnetic"}, "notes_on_the_results": {"notes": ["Spin–orbit coupling is added to the collinear state by second variation. In r²SCAN the spin moments within atomic spheres are Mn 3.73, Ni 0.47, Cu 0.09, Zn −0.04 μB.", "The crystal and its order are cubic, so to second order in the coupling no direction is favoured. The fourth-order constant that is left isn't calculated. In a metal it is usually some hundredths of a MJ/m³, but can be much more where an atom has a large orbital moment."]}, "run_times": {"this_property": ["r²SCAN single point with force-theorem magnetic anisotropy (4 atoms, 9×9×9 k-mesh, spin-polarised): 29 s on 4 vCPUs (Intel Xeon)."]}}